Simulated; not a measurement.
{"formula": "La6IrO12", "space_group": "R-3", "property": "surface energy and band edges", "of": {"face": "(1 0 -1 1)", "termination": "O, with LaO at 0.29 Å beneath it as cut"}, "method": {"name": "r²SCAN on a slab, with HSE06 for the band edges that are marked so", "program": "dft", "known_error": "Magnets with a gap are untested, and on ten faces of other crystals ionisation energies were on average 0.8 eV too low in r²SCAN and 0.4 eV off in HSE06, and up to 1.7 and 1.1 too low."}, "notes": ["The slab was started in the crystal's magnetic order, and no other was tried at the face.", "The band edges are the crystal's own, and leave out the face's states in the gap.", "The moments are sizes, for each element's outermost atoms, however deep those lie. Each is within a sphere whose radius is about 0.4 of its atom's shortest bond, so a change in that bond at the face changes the value by that alone.", "The cut breaks 17.4 La–O (2.42 to 2.56 Å) bonds per nm², for the two new faces together.", "The slab's atoms weren't shaken in DFT, so any distortion that orders the orbitals at the face may have been missed. In our tests with a U on six faces whose ions have a choice of orbitals, shaking lowered two surface energies, by 12 and 23%.", "The slab is bare and stoichiometric. A learned potential (PET-OMat) chose its cut and starting positions, from which r²SCAN relaxed it, with its middle held. A reconstruction may have been missed.", "The remaining notes are on the crystal's structure and ground state.", "With spin–orbit coupling a gap in r²SCAN is usually too narrow, so it needn't be nearer the real one than the gap without.", "The magnetic orders were compared without spin–orbit coupling, which is strong on Ir, and can change which is lowest.", "r²SCAN can choose the wrong magnetic order, or give one to a crystal that really has none."], "caution": "The crystal's structure or ground state is in some doubt; see the notes after the results.", "values": {"surface_energy_J_per_m2": 1.16, "ionisation_energy_eV": 5.05, "electron_affinity_eV": 3.89, "ionisation_energy_hse06_eV": 5.98, "electron_affinity_hse06_eV": 3.71, "gap_at_face_eV": 0.84, "filled_surface_states_above_valence_top_eV": 0.22, "empty_surface_states_below_conduction_bottom_eV": 0.1, "tensile_surface_stress_averaged_over_directions_N_per_m": -0.4, "outer_atoms_move_out_from_slab_middle_A": {"O": -0.22}, "moment_within_spheres_of_topmost_atoms_μB": {"Ir": 1.16}, "their_moment_within_spheres_in_the_crystal_μB": {"Ir": 1.22}}, "structure": {"cell": {"a": 10.308, "c": 9.927}, "sites": [["La", "18f", 0.0478, 0.2557, 0.6489], ["Ir", "3a", 0, 0, 0], ["O", "18f", 0.0375, 0.228, 0.405], ["O", "18f", 0.0421, 0.1772, 0.8941]], "relaxed_in": "r²SCAN", "starting_structure": "a calculated one from the Alexandria database", "slab": {"atoms": 76, "thickness_A": 26.6, "surface_cell": {"a": 6.81, "b": 6.81, "gamma": 98.4}}}, "ground_state": {"method": "r²SCAN", "program": "dft", "energy_above_hull_meV_per_atom": 0, "magnetic_order": "antiferromagnetic"}, "notes_on_the_results": {"notes": ["The values leave out spin–orbit coupling, which takes the crystal's gap from 1.16 to 0.97 eV, and can move both band edges.", "The remaining notes are on the crystal's structure and ground state.", "The ground state's band edges weren't searched for again with spin–orbit coupling, so its gap with that may be too wide.", "Without a U, the gap in r²SCAN of a compound with moments on an open d shell can be several times too narrow."]}, "run_times": {"this_property": ["The learned potential PET-OMat, first guess at the structure, which DFT may not use (38 atoms): 13 s on 4 vCPUs (AMD EPYC).", "The learned potential PET-OMat, screening and relaxations of candidate slabs, 4 runs: from 2.0 min (at most 96 atoms, 1 face) to 9.3 min (at most 200 atoms, 7 faces) on 16 vCPUs (AMD EPYC), summing to 17 min.", "r²SCAN relaxation in a fixed cell, 6 runs (spin-polarised, cell with vacuum): from 53 s (38 atoms, 9 k-points, 6 steps) to 3.5 min (76 atoms, 16 k-points, 5 steps) on 16 vCPUs (AMD EPYC), summing to 11 min.", "r²SCAN relaxation in a fixed cell (228 atoms, 6 k-points, spin-polarised, cell with vacuum, 6 steps): 6.3 min on 32 vCPUs (AMD EPYC).", "r²SCAN single point, 13 runs (spin-polarised): from 30 s (38 atoms, 9 k-points, cell with vacuum) to 8.0 min (228 atoms, 6 k-points, cell with vacuum) on 16 vCPUs (AMD EPYC), summing to 29 min.", "r²SCAN single point with band energies, 4 runs (spin-polarised): from 20 s (38 atoms, 18 k-points, bands at 1 k-point) to 18 min (228 atoms, 6 k-points, bands at 14 k-points, cell with vacuum) on 16 vCPUs (AMD EPYC), summing to 31 min.", "HSE06 single point with band energies (38 atoms, 18 k-points, bands at 5 k-points, spin-polarised): 82 s on 32 vCPUs (AMD EPYC).", "HSE06 single point, 2 runs (spin-polarised, cell with vacuum): 36 min (76 atoms, 3 k-points) and 11 h (152 atoms, 2 k-points) on 32 vCPUs.", "HSE06 single point (38 atoms, 9 k-points, spin-polarised, cell with vacuum): 46 min on 16 vCPUs (AMD EPYC).", "Together these used 423 vCPU-hours.", "These runs were for 3 cuts of its faces together."]}}